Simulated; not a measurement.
{"formula": "K2VI5", "space_group": "C2", "property": "effective masses", "method": {"name": "r²SCAN+U+rVV10 without spin–orbit coupling or phonons, as the bare bands' conductivity masses, averaged over each edge's carriers at 300 K", "program": "The DFT code and BoltzTraP2 26.3.1"}, "notes": ["A carrier's mass is the harmonic mean over directions.", "The distance to the next band is the least at one k-point, among the states within 0.1 eV of the edge.", "Spin–orbit coupling on its heavy atoms can change the masses markedly.", "The moments are held in their order, which a real crystal may have lost at 300 K. Another order, even of nearly the same energy, can halve or double a heavy mass.", "Values are capped at 50 mₑ. A heavier mass is only rough, and the interpolation's noise can make it far too light.", "These masses can depend strongly on the U, and with the same U two codes differed by a quarter in one of our tests. Real carriers in such a crystal may hop as small polarons, which are left out.", "The remaining notes are on the crystal's structure and ground state.", "In our tests on five chlorides and bromides, the gap in r²SCAN with a U was up to 1.5 eV too narrow.", "With spin–orbit coupling a gap in r²SCAN+U+rVV10 is usually too narrow, so it needn't be nearer the real one than the gap without.", "r²SCAN+U+rVV10 can choose the wrong magnetic order, or give one to a crystal that really has none."], "caution": "Some of these results are doubtful; see the notes after them.", "values": {"electron_mass_mₑ": 5.5, "electron_masses_by_direction_mₑ": {"along b": 1.9, "at 17° from the normal to the ab plane": "over 50", "at 17° from a": "over 50"}, "electron_density_of_states_mass_mₑ": 7.7, "effective_density_of_conduction_states_at_300_K_per_cm3": 5.3e+20, "distance_to_the_next_conduction_band_of_its_spin_eV": 0.03, "hole_mass_mₑ": 7.6, "hole_masses_by_direction_mₑ": {"at 9° from the normal to the bc plane": 3.5, "at 9° from c": 13, "along b": 29}, "hole_density_of_states_mass_mₑ": 11, "effective_density_of_valence_states_at_300_K_per_cm3": 9.2e+20, "distance_to_the_next_valence_band_of_its_spin_eV": 0.0}, "structure": {"cell": {"a": 14.401, "b": 7.143, "c": 8.489, "beta": 123.96}, "sites": [["K", "4c", 0.223, 0, 0.7562], ["V", "2a", 0, 1.0068, 0], ["I", "2a", 0, 0.6399, 0], ["I", "4c", 0.0258, 0.1811, 0.2972], ["I", "4c", 0.2362, 0.0085, 0.1845]], "relaxed_in": "r²SCAN+U+rVV10 (U = 1 eV on V)", "starting_structure": "a calculated one from the Alexandria database"}, "ground_state": {"method": "r²SCAN+U+rVV10", "program": "dft", "energy_above_hull_meV_per_atom": 91, "magnetic_order": "antiferromagnetic"}, "notes_on_the_results": {"notes": ["Electrons: 1.87 mₑ along b, 160 at 17° from the normal to the ab plane and 1100 at 17° from a, with a harmonic mean of 5.54. Their density-of-states mass, with all bands and valleys, is 7.68 mₑ. At the edge's own wavevector, the next band of its spin lies 0.15 eV higher. Among the states within 0.1 eV of the edge, that vertical distance falls to about 0.03 eV.", "The magnetic cell is twice as large as the crystal's primitive cell. That folds the bands, so the next band can be the same one, brought from another wavevector.", "The remaining notes are on the crystal's structure and ground state.", "The spins lie 7.1 Å or more apart and hardly couple, so they would be paramagnetic at all but the lowest temperatures."], "on_the_method": {"known_error": "We have no test on magnets or on bands as narrow as its electrons' and holes', whose masses depend strongly on the functional and the U, and whose real carriers often hop as small polarons."}}, "run_times": {"this_property": ["r²SCAN+U+rVV10 single point with band energies, 6 runs (16 atoms, 64 k-points, spin-polarised): from 24 s (bands at 23 k-points) to 12 min (bands at 320 k-points) on 16 vCPUs, summing to 30 min.", "BoltzTraP2, band interpolation and Boltzmann transport (16 atoms, 22 bands, 434 irreducible k-points): 17 s on 4 vCPUs (AMD EPYC).", "Together these used 7.9 vCPU-hours."]}}